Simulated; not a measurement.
{"formula": "C7H14ClNS2Sn", "space_group": "P-1", "property": "effective masses", "method": {"name": "r²SCAN+rVV10 without spin–orbit coupling or phonons, as the bare bands' conductivity masses, averaged over each edge's carriers at 300 K", "program": "The DFT code and BoltzTraP2 26.3.1"}, "notes": ["A carrier's mass is the harmonic mean over directions.", "The distance to the next band is the least at one k-point, among the states within 0.1 eV of the edge.", "A density-of-states mass gives the effective density of states at 300 K, and can lie under the conductivity mass where a band isn't parabolic.", "Values are capped at 50 mₑ. A heavier mass is only rough, and the interpolation's noise can make it far too light.", "Coordinates of k are in the reciprocal axes of the conventional cell.", "The remaining notes are on the crystal's structure and ground state.", "In a crystal of molecules, the gap in r²SCAN+rVV10 was typically 35 to 45% narrower than by G₀W₀ in our tests."], "values": {"electron_mass_mₑ": 6.5, "electron_masses_by_direction_mₑ": {"at 8° from [110]": 3.0, "at 18° from [1−10]": 8.4, "normal to the ab plane": "over 50"}, "electron_density_of_states_mass_mₑ": 6.8, "effective_density_of_conduction_states_at_300_K_per_cm3": 4.5e+20, "conduction_bottom_at": "zone-boundary point k = (0.5, 0.5, 0.5)", "distance_to_the_next_conduction_band_eV": 0.04, "hole_mass_mₑ": 18, "hole_masses_by_direction_mₑ": {"at 4° from [110]": 8.7, "at 28° from [1−10]": 25, "at 4° from the normal to the ab plane": "over 50"}, "hole_density_of_states_mass_mₑ": 11, "effective_density_of_valence_states_at_300_K_per_cm3": 9.6e+20, "valence_top_at": "zone-boundary point k = (0.5, 0.5, 0.5)", "distance_to_the_next_valence_band_eV": 0.01}, "structure": {"cell": {"a": 6.241, "b": 9.772, "c": 10.087, "alpha": 83.88, "beta": 72.59, "gamma": 75.22}, "sites": [["N", "2i", 0.2517, 0.144, 0.1234], ["H", "2i", 0.0245, 0.9045, 0.9253], ["H", "2i", 0.1076, 0.0314, 0.6659], ["H", "2i", 0.0369, 0.5303, 0.8589], ["H", "2i", 0.077, 0.1231, 0.4616], ["H", "2i", 0.0873, 0.7466, 0.3138], ["H", "2i", 0.1788, 0.8458, 0.6835], ["H", "2i", 0.1266, 0.6179, 0.4504], ["H", "2i", 0.1845, 0.9458, 0.1099], ["H", "2i", 0.1417, 0.6023, 0.6869], ["H", "2i", 0.1358, 0.5643, 0.2845], ["H", "2i", 0.2305, 0.2774, 0.2791], ["H", "2i", 0.2401, 0.6387, 0.826], ["H", "2i", 0.2603, 0.9698, 0.3753], ["H", "2i", 0.4746, 0.1338, 0.247], ["Sn", "2i", 0.4611, 0.3784, 0.7341], ["C", "2i", 0.0357, 0.9394, 0.7044], ["C", "2i", 0.089, 0.0537, 0.1408], ["C", "2i", 0.1499, 0.0737, 0.3611], ["C", "2i", 0.1838, 0.5611, 0.7828], ["C", "2i", 0.1763, 0.6404, 0.339], ["C", "2i", 0.29, 0.165, 0.2561], ["C", "2i", 0.3393, 0.2099, 0.0064], ["S", "2i", 0.2947, 0.1736, 0.8528], ["S", "2i", 0.4946, 0.332, 0.0018], ["Cl", "2i", 0.4195, 0.3114, 0.5131]], "relaxed_in": "r²SCAN+rVV10", "starting_structure": "a measured one from the Crystallography Open Database"}, "ground_state": {"method": "r²SCAN+rVV10", "program": "dft", "energy_above_hull_meV_per_atom": 161, "magnetic_order": "none"}, "notes_on_the_results": {"notes": ["Electrons, whose edge lies at the zone-boundary point k = (0.5, 0.5, 0.5): 3.03 mₑ at 8° from [110], 8.40 at 18° from [1−10] and 63 normal to the ab plane, with a harmonic mean of 6.45. Their density-of-states mass, with all bands and valleys, is 6.81 mₑ. At the edge's own wavevector, the next band lies 0.11 eV higher. Among the states within 0.1 eV of the edge, that vertical distance falls to about 0.04 eV.", "Holes, whose edge lies at the zone-boundary point k = (0.5, 0.5, 0.5): 8.71 mₑ at 4° from [110], 25.1 at 28° from [1−10] and 100 at 4° from the normal to the ab plane, with a harmonic mean of 18.2. Their density-of-states mass, with all bands and valleys, is 11.4 mₑ. At the edge's own wavevector, the next band lies 0.17 eV lower. Among the states within 0.1 eV of the edge, that vertical distance falls to about 0.01 eV.", "The remaining notes are on the crystal's structure and ground state.", "Its volume ends 8% smaller than in the measured structure from which it began. The calculation leaves out thermal and zero-point expansion."], "on_the_method": {"known_error": "We have no test on crystals of molecules or on bands as narrow as its electrons' and holes', whose masses depend strongly on the functional, and whose real carriers often hop as small polarons."}}, "run_times": {"this_property": ["r²SCAN+rVV10 single point with band energies, 4 runs (52 atoms, 18 k-points): from 25 s (bands at 55 k-points) to 3.0 min (bands at 320 k-points) on 16 vCPUs (Intel Xeon), summing to 7.0 min.", "BoltzTraP2, band interpolation and Boltzmann transport (52 atoms, 8 bands, 310 irreducible k-points): 5 s on 4 vCPUs (AMD EPYC).", "Together these used 1.9 vCPU-hours."]}}